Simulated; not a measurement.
{"formula": "Ca6Sn2ON", "space_group": "Fm-3m", "property": "magnetic ground state among collinear orders", "method": {"name": "r²SCAN", "program": "dft", "known_error": "On metals with no moment on V to Ni or in an f shell in our tests, it told rightly whether a magnet has a net moment or is an antiferromagnet in 4 of 7, gave moments to 7 of 18 that have no magnetic order, and made weak magnets' moments several times too large. Its competing phases and elements may have used any of our builds. Put on one zero, their energies agreed within 0.13 meV per atom in nine of ten, but about one magnetic run in fifty ended in another state."}, "notes": ["The values leave out spin–orbit coupling."], "structure": {"cell": {"a": 9.696}, "sites": [["Ca", "24e", 0.2522, 0, 0], ["Sn", "8c", 0.25, 0.25, 0.25], ["O", "4a", 0, 0, 0], ["N", "4b", 0.5, 0.5, 0.5]], "relaxed_in": "r²SCAN", "starting_structure": "a calculated one from the Materials Project"}, "values": {"magnetic_order": "none", "kind_of_order_is_decided_in_this_method": true, "net_moment_μB_per_formula_unit": 0.0}, "ground_state": {"method": "r²SCAN", "program": "dft", "energy_above_hull_meV_per_atom": 0}, "notes_on_the_results": {"notes": ["No lower state came from starting with parallel or opposed spins."]}}